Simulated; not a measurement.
{"formula": "Sc2Zr3Ni2", "space_group": "C2/m", "property": "optical response and colour of a metal", "method": {"name": "r²SCAN", "program": "dft", "known_error": "In our tests on 21 metals, its reflectance near 633 nm missed the measured one by 4 percentage points in the median, but by 19 to 28 in copper, TiN and AuAl₂, and in an earlier test by 38 in VN."}, "notes": ["The spectrum is that of independent particles, without local fields or spin–orbit coupling. The free electrons' damping isn't calculated, but taken as 0.1 eV. The transitions between bands are smeared by 0.1 eV, and their lifetimes, which would smooth peaks and dips, are left out.", "A reflectance is a flat surface's at normal incidence, and the colour is that of its mirror reflection in daylight. They and ε are means over polarisations. The film is free-standing and has that mean ε, and the sunlight is AM1.5G. The sphere is far smaller than the wavelength, and a value for a range is a mean over photon energy.", "The lowest plasmon is taken as the first energy at which ε₁ rises through zero with an ε₂ under 2, or under 5 if that zero is sharp. The strongest peak of energy loss can lie far higher. Over 8 eV ε₁ often grazes zero, so the plasmon can be many eV wide, and another zero could have counted. Its energy hasn't been tested against measurement."], "values": {"unscreened_plasma_energy_of_free_electrons_eV": 2.62, "least_unscreened_plasma_energy_over_polarisations_eV": 2.1, "polarisation_of_plasmon_and_onset": "in the direction in which the crystal conducts best", "lowest_plasmon_eV": 15.35, "interband_onset_eV": null, "reflectance_percent": {"450 nm": 53, "550 nm": 56, "633 nm": 58, "650 nm": 57}, "permittivity_at_633_nm": {"ε1": -2.0, "ε2": 23}, "interband_ε2": {"0.5 eV": 65, "0.75 eV": 51, "1 eV": 39, "1.25 eV": 32, "1.5 eV": 30, "2 eV": 23, "3 eV": 13, "5 eV": 7.4}, "plasmonic_quality_−ε1/ε2_at_633_nm": 0.09, "colour_CIELAB": {"L*": 80, "a*": 0, "b*": 4, "C*": 4}, "sunlight_absorbed_by_an_opaque_piece_percent": 41, "daylight_through_a_10_nm_film_percent": 22, "width_of_hyperbolic_range_eV": 0.0, "absorption_of_a_small_sphere_in_water_um2_per_um3": {"400 to 700 nm": 16, "700 to 1350 nm": 4.6}, "mean_interband_ε2_from_800_to_2500_nm": 41}, "structure": {"cell": {"a": 11.09, "b": 3.299, "c": 8.179, "beta": 112.37}, "sites": [["Sc", "4i", 0.3433, 0, 0.1939], ["Zr", "2a", 0, 0, 0], ["Zr", "4i", 0.115, 0, 0.4383], ["Ni", "4i", 0.3408, 0, 0.7812]], "relaxed_in": "r²SCAN", "starting_structure": "a calculated one from the Alexandria database"}, "ground_state": {"method": "r²SCAN", "program": "dft", "energy_above_hull_meV_per_atom": 66, "magnetic_order": "none"}, "notes_on_the_results": {"notes": ["The free electrons' plasma energy is 2.62 eV (2.9 perpendicular to the ab plane, 2.8 along b and 2.1 along a). The plasmon is given for light polarised in the direction in which the crystal conducts best. That polarisation's ε₁ first rises through zero at 1.58 eV, but with an ε₂ of 23 that is too damped to count as a plasmon. The lowest zero that is sharp, or has little loss, is the plasmon at 15.35 eV.", "For light polarised in the direction in which the crystal conducts best, the ε₂ of the transitions between bands is already over 1 at 0.3 eV, the lowest energy that is looked at, so no onset is given. A clear window, in which it stays under 1 just above the plasmon, is looked for only where the plasmon lies under 5 eV.", "At 633 nm, depending on the polarisation, the reflectance runs from 55 to 59%, a contrast of 3 points by the unrounded values.", "The absorption of a small sphere of it in water has no strong, clear peak between 0.5 and 5 eV, but rises to 71 μm² per μm³ by 5 eV. The sphere's plasmon needs ε₁ near −3.5 and a small ε₂.", "From 0.45 eV to 1.82 eV, ε₁ is negative for one polarisation and positive for another, and that is the widest of several such stretches. But to count as hyperbolic it has to be larger in size than ε₂ in both, and no such range is 0.05 eV wide. Within that stretch it comes nearest at 0.62 eV, where ε is −29 + 56i at 35° from c and 22 + 44i at 12° from a."]}, "run_times": {"this_property": ["r²SCAN single point with independent-particle optics (7 atoms, 432 k-points, 125 bands, k·p interpolation between the k-points): 2.1 min on 4 vCPUs (AMD EPYC)."]}}